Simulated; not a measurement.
{"formula": "SnPo", "space_group": "R3m", "property": "refractive index and optical absorption", "method": {"name": "r²SCAN+rVV10 by independent particles, moved to HSE06's gap, without excitons, local fields, phonons or spin–orbit coupling", "program": "dft", "known_error": "In our test on PbTe, whose gap spin–orbit coupling nearly closes, this method falsely made it a solar cell of 28% efficiency."}, "notes": ["Coordinates of k are in the reciprocal axes of the conventional cell.", "The remaining notes are on the crystal's structure and ground state.", "Nearly all the compounds of Po from which the hull is built are copies of like elements' compounds, so a missing competing phase is likelier than usual.", "Without spin–orbit coupling, the gap in r²SCAN+rVV10 of a compound of Pb, Bi or Po can be far wider than the real one, as it is in PbTe and Bi₂Te₃.", "With spin–orbit coupling a gap in r²SCAN+rVV10 is usually too narrow, so it needn't be nearer the real one than the gap without."], "caution": "Some of these results are doubtful; see the notes after them.", "structure": {"cell": {"a": 4.559, "c": 11.433}, "sites": [["Sn", "3a", 0, 0, 0], ["Po", "3a", 0, 0, 0.4801]], "relaxed_in": "r²SCAN+rVV10", "starting_structure": "a guess, made by putting other elements into another crystal's structure, with its cell estimated from like compounds, by learned potentials and a fit to DFT's volumes"}, "values": {"refractive_index_at_long_wavelengths": 8.22, "electronic_permittivity": 67.6, "refractive_index_at_589_nm": 2.95, "refractive_index_at_589_nm_by_polarisation": {"across c": 2.79, "along c": 3.25}, "birefringence_at_long_wavelengths": 0.124, "birefringence_at_589_nm": 0.463, "abbe_number": null, "onset_of_direct_absorption_at_1_per_μm_eV": 0.22, "onset_above_band_gap_eV": 0.03, "onset_of_direct_absorption_at_10_per_μm_eV": 0.59, "direct_absorption_at_589_nm_per_μm": 120, "efficiency_of_an_ideal_solar_cell_0.5_μm_thick_by_direct_absorption_percent": 1.2}, "ground_state": {"method": "r²SCAN+rVV10", "program": "dft", "energy_above_hull_meV_per_atom": 0, "magnetic_order": "none"}, "notes_on_the_results": {"notes": ["Spin–orbit coupling takes much of HSE06's gap, so this spectrum, which lacks it, may be far from the real one.", "Every transition is moved up by 0.04 eV, which makes the least direct gap 0.22 eV, as in HSE06. The band gap in HSE06 is 0.19 eV, and without phonons nothing is absorbed between the two.", "The transition across r²SCAN+rVV10's least direct gap, at a point near k = (0.48, 0.03, 0.5), is allowed: its Kane energy 2|p|²/m is 2.55 eV, as a mean over polarisations (3.8 across c and 0.11 along c).", "Up to 7 eV, the mean ε₂, smoothed by 0.1 eV, has peaks of 99 at 1.5 eV and 5.3 at 6.0 eV.", "Light of 589 nm lies above the direct gap, so the index there is the real part of a complex one, which we haven't tested and which can change fast with the wavelength. The mean index doesn't rise from 656 nm to 486, where it is 3.15 and 2.05, so it has no Abbe number.", "Sunlight (AM1.5G) offers 69.0 mA/cm² above the band gap of 0.19 eV, of which a film 500 nm thick on a mirror, with no reflection at its front, absorbs 68.9. With only the radiative loss of a perfect absorber with that gap, a film's efficiency would be 1.2%.", "Spin–orbit coupling, which is left out, leaves little or no band gap, and may move the onsets too. A solar cell's efficiency could be far from this one.", "The onsets share the error of HSE06's gap. In our tests on 27 semiconductors to which it gave under 1 eV, HSE06 missed the measured gap by 0.2 eV on average.", "The remaining notes are on the crystal's structure and ground state.", "The crystal's strongest bonds, judged by their lengths, formed layers before its relaxation, and now form a three-dimensional network."]}, "run_times": {"this_property": ["HSE06 single point with band energies, 4 runs (2 atoms, 6×6×6 k-mesh): from 17 s (bands at 9 k-points) to 32 s (bands at 15 k-points) on 16 vCPUs (AMD EPYC), summing to 1.8 min.", "r²SCAN+rVV10 single point with independent-particle optics, 2 runs (2 atoms, 8×8×8 k-mesh): 13 s (1 k-point for the optics, 4 empty bands) and 6.2 min (13 empty bands, k·p interpolation between the k-points) on 4 vCPUs (AMD EPYC).", "Together these used 54 vCPU-minutes."]}}